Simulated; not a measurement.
{"formula": "InGa7As8", "space_group": "F-43m", "property": "barrier to an ion's migration", "of": {"ion": "As", "charge": -3, "mechanism": "vacancy", "path": "the easiest"}, "method": {"name": "r²SCAN in a supercell, on paths from nudged elastic bands in the learned potential PET-OMat", "program": "The DFT code, with UPET 0.3.1 and ASE 3.30 for the paths", "known_error": "Ions with a charge of over 2, whose supercells err more, weren't tested against measurements, but plain r²SCAN missed 15 measured barriers of other vacancies by 0.12 eV on average."}, "notes": ["Within one search, any second potential only recalculates the energies, with no atom moved, and its figures aren't given here."], "structure": {"cell": {"a": 11.448}, "sites": [["In", "4a", 0, 0, 0], ["Ga", "4b", 0.5, 0.5, 0.5], ["Ga", "24g", 0.0001, 0.25, 0.25], ["As", "16e", 0.1298, 0.1298, 0.1298], ["As", "16e", 0.625, 0.625, 0.625]], "relaxed_in": "r²SCAN", "starting_structure": "an ordered model of a disordered alloy, made by putting other elements into a structure from the Materials Project or the Crystallography Open Database and relaxing it with the learned potential PET-OMat"}, "values": {"barrier_eV": null}, "ground_state": {"method": "r²SCAN", "program": "dft", "energy_above_hull_meV_per_atom": 14, "magnetic_order": "none"}, "notes_on_the_results": {"notes": ["No barrier is given, since with the charge of As as a simple ion, the vacancy's supercell has no gap left, so either that isn't its charge or the supercell is too small.", "The search ran in the learned potential PET-OMat, in a supercell of 64 atoms that repeats every 11.4 Å, with the crystal's lattice held. The vacancy is made by removing As³⁻, against a uniform background charge. A real vacancy may take a lower charge than that.", "As the potential relaxes it in this supercell, without DFT, the vacancy is lowest at As1 (1 atom of In has moved 1.1 Å). It is 1.00 eV higher at As2.", "Energies are counted from the vacancy's lowest form, and the potential's values, in the same supercell, are in brackets. Those come from structures that the potential relaxed and DFT didn't. The vacancy's hop calculated in r²SCAN is one from As1 to As1, of 4.20 Å along ⟨110⟩, with its saddle at 2.33 eV (2.36).", "The potential's own energies, on structures that it relaxed and DFT didn't, give 2.36 eV in this supercell. Taken as they stand, DFT's give a path in all three directions at 2.33 eV. That figure fails a check, so it may be far off, and doesn't count as a value. The path also needs 1 other kind of hop, with a lower saddle, which only the potential calculated.", "The remaining notes are on the crystal's structure and ground state.", "At its size, the gap in r²SCAN is typically 20 to 40% too narrow, by our tests, and can be under half the real one."]}, "run_times": {"this_property": ["The learned potential PET-MAD, relaxations and nudged elastic bands for a vacancy's hops (63 atoms, at least 4 paths, minima and saddles relaxed again with 255 atoms): 14 min on 16 vCPUs (AMD EPYC).", "The learned potential PET-OMat, relaxations and nudged elastic bands for a vacancy's hops (63 atoms, at least 6 paths, minima and saddles relaxed again with 255 atoms): 6.1 min on 16 vCPUs (Intel Xeon).", "The learned potential PET-OMat, finite-difference Hessian to precondition DFT's steps, 2 runs (63 atoms): 41 to 49 s each on 4 vCPUs (AMD EPYC).", "r²SCAN single point, 3 runs (63 atoms, 4 k-points, charged cell): 31 to 38 s each on 4 vCPUs (AMD EPYC), summing to 1.8 min.", "r²SCAN single point, 11 runs (63 atoms, 4 k-points, charged cell): 15 to 23 s each on 16 vCPUs (AMD EPYC), summing to 3.5 min.", "Together these used 6.4 vCPU-hours."]}}